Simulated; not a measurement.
{"material": "amorphous Al₃₂Hf₃₁Si₂₆Sc₁₁ oxide", "nominal_atomic_percent": {"Al": 11.49, "Hf": 11.13, "O": 64.09, "Sc": 3.95, "Si": 9.34}, "how_its_cells_were_made": "The learned potential PET-MAD-S 1.6 cooled 6 melts of about 101 atoms (starting temperature 4000 to 4400 K) at 89 to 98 K/ps, with its pressure corrected to DFT's, to 45% of their starting temperature, and then to 300 K in a few ps. VASP, in r²SCAN+rVV10 without spin, then relaxed each glass's atoms and volume at 0 K. Springs kept the hot anions from pairing. So fast a quench leaves more disorder than a real glass has, and the composition may really crystallise or unmix.", "cells": 6, "density": {"method": "The volume that VASP's r²SCAN+rVV10 gave after the learned potential's quench.", "known_error": "It was 4% from the measured density (root mean square) in 45 oxide glasses and dense films.", "g_per_cm3": 5.09}, "thermal_conductivity": {"method": "Calculated by the harmonic theory of Allen and Feldman, in r²SCAN+rVV10 without spin, by our plane-wave PAW DFT code. That relaxed each cell's atoms again at its volume, to 0.003 eV/Å, and found its force constants by perturbation theory, at 500 eV and Γ. They were interpolated to 4×4×4 wavevectors, with the long-ranged forces of the Born charges. A mode's diffusivity sums its couplings to the others by the heat flux, and we gave that sum's delta function a Gaussian's standard deviation of 1.3 to 1.4 meV, which is four spacings of the lower half of the modes. The modes have Bose–Einstein statistics, and the structure is frozen at every temperature. Anharmonicity, the long free paths of sound waves, any electrons' heat and a film's interfaces are left out.", "known_error": "It usually reads low, and it failed its check on films. For about 55 bulk oxide glasses at room temperature, it gave a median 0.8 of the measured value, and 0.65 to 1.1 for eight in ten. About a quarter of those were measured as diffusivities, which we multiplied by our own heat capacities. For 19 oxide and nitride films the median was 0.8 too, but that range was 0.5 to 1.6, and it predicted the changes between one laboratory's films no better than assuming none. In–Zn and In–Ga–Zn oxides read 0.45 to 0.75, and no oxide of Hf or Zr could be checked. Other temperatures are nearly unchecked, and the cold values can be much lower still, as Si₃N₄'s was at 100 K.", "numerical_tests": "In tests on three to fourteen oxide cells each, other k-points, a higher cutoff or HSE06 moved the value at 300 K by under 2%. Twice the atoms moved Al₂O₃'s by 2%, and SiO₂'s by −1 ± 8%. VASP's force constants, with our own sum, agreed within 3% in two cells.", "cautions": ["Some of these results are doubtful; see the notes after them."], "at_300_k_w_per_m_k": 0.81, "its_standard_error_over_the_cells": 0.02, "by_cell_at_300_k_w_per_m_k": {"1": 0.886, "2": 0.839, "3": 0.822, "4": 0.811, "5": 0.722, "6": 0.778}, "thermal_diffusivity_at_300_k_mm2_per_s": 0.354, "by_temperature_w_per_m_k": {"100 K": 0.365, "150 K": 0.528, "200 K": 0.651, "250 K": 0.742, "300 K": 0.81, "400 K": 0.898, "500 K": 0.95, "600 K": 0.982}, "notes_on_the_results": {"cautions": ["In cell 2, some interpolated modes away from Γ are imaginary, and are left out."]}}, "minimum_thermal_conductivity": {"method": "Cahill and Pohl's formula, for comparison, with the speeds of sound from Voigt's averages of VASP's r²SCAN+rVV10 elastic constants. For those a learned potential proposed how the ions follow a strain.", "known_error": "For about 75 oxides and nitrides, the value at 300 K was a median 1.0 times the measured one, and 0.7 to 1.6 for eight in ten. Such cells' Young's moduli average about a fifth under the measured ones, so the speeds are probably a tenth low.", "longitudinal_and_transverse_speeds_km_per_s": [5.5, 2.98], "at_300_k_w_per_m_k": 1.0, "at_high_temperature_w_per_m_k": 1.2}, "thermodynamics": {"method": "Our harmonic sums over the same r²SCAN+rVV10 modes of our DFT code, at constant volume.", "known_error": "They weren't checked against measurements. They leave out anharmonicity, expansion, the glass transition and the configurational entropy.", "heat_capacity_j_per_g_k": {"100 K": 0.163, "150 K": 0.258, "200 K": 0.337, "250 K": 0.4, "300 K": 0.449, "400 K": 0.517, "500 K": 0.56, "600 K": 0.587}, "vibrational_entropy_at_300_k_j_per_k_and_mole_of_atoms": 16.2, "zero_point_energy_mev_per_atom": 84.9}, "vibrations": {"method": "Our sums over the same harmonic r²SCAN+rVV10 modes and Allen–Feldman diffusivities of our DFT code, with the cells pooled. A participation ratio is 1 where all atoms share a mode's energy equally.", "known_error": "They weren't checked against measurements. In four cells of various glasses, VASP's wavenumbers agreed within about 5 cm⁻¹ (root mean square). So small a cell describes the lowest band poorly, and overstates a localised mode's participation ratio.", "columns": ["per cent of the modes", "their mean diffusivity in mm²/s", "per cent of the conductivity at 300 K", "their mean participation ratio at Γ", "per cent of the infrared intensity at Γ, by the Born charges of every cell"], "by_wavenumber_per_cm": {"0 to 100": [6.2, 0.635, 16.3, 0.18, 0.5], "100 to 200": [14.2, 0.405, 23.0, 0.32, 2.8], "200 to 300": [14.6, 0.362, 19.6, 0.42, 7.5], "300 to 400": [13.8, 0.333, 15.3, 0.41, 11.4], "400 to 500": [12.5, 0.301, 10.9, 0.39, 14.1], "500 to 600": [10.4, 0.275, 7.0, 0.33, 13.5], "600 to 700": [7.8, 0.24, 3.7, 0.26, 11.2], "700 to 800": [6.1, 0.202, 1.9, 0.18, 10.3], "800 to 900": [5.2, 0.173, 1.1, 0.12, 9.1], "900 to 1000": [4.5, 0.162, 0.7, 0.1, 8.2], "1000 to 1100": [3.4, 0.144, 0.3, 0.06, 8.4], "1100 to 1200": [1.3, 0.138, 0.1, 0.05, 3.0]}}, "dielectric_response": {"method": "Perturbation theory in r²SCAN+rVV10 by our DFT code, on a shifted 2×2×2 mesh, with the ions' part from the harmonic modes at Γ. One soft mode can dominate that part in a cell, so these are medians over every cell.", "known_error": "These weren't themselves checked against measurements. In 356 oxide cells both constants were a median 2% above those of a method in VASP, whose static constant erred by about 25% against measured oxides. That one was 1.6 to 1.8 times too high for five of nine films with much La or Zr, and only 0.4 to 0.6 of the four highest measured constants, those of Nb₂O₅, SrTa₂O₆, LaLuO₃ and a bismuth borate.", "electronic_dielectric_constant": 3.24, "static_dielectric_constant": 10.2, "mean_born_charges_e": {"Al": 2.85, "Hf": 4.61, "O": -2.02, "Sc": 3.57, "Si": 3.39}}, "run_times": ["r²SCAN+rVV10 relaxation, perturbation theory with a field and Allen–Feldman sums in our DFT code, 6 runs (98 to 103 atoms): 456 to 619 s each on 16 vCPUs (AMD EPYC)."]}